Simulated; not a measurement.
{"formula": "Sr3Pd8Pt", "space_group": "R-3m", "property": "relaxed structure and formation energy", "method": {"name": "r²SCAN", "program": "dft", "known_error": "On alloys and other crystals with few anions or none in our tests, it missed measured formation enthalpies by 0.05 eV per atom and volumes by 1.5% on average. Its competing phases and elements may have used any of our builds. Put on one zero, their energies agreed within 0.13 meV per atom in nine of ten, but about one magnetic run in fifty ended in another state."}, "notes": ["A learned potential took the relaxation's first steps, and DFT finished it. No distortion of lower symmetry was looked for, except any that an order of spins or orbitals brings, so the crystal may be unstable against one.", "The values with spin–orbit coupling rest on a further run, with no atom moved. All the others leave it out.", "The hull is built from a list of measured and predicted phases of these elements, in the same method. Most of those were relaxed by a learned potential and then loosely by DFT, which in a few left the potential's cell as it was.", "In our tests the cohesive energies of 22 transition metals missed by 0.4 eV per atom on average, and a compound carries its elements' errors in proportion.", "The states at the Fermi level are averaged over about 0.1 eV.", "A label such as Sr1 counts that element's sites, in the structure's order.", "The formation energy is relative to fcc Sr (ferromagnetic in r²SCAN, unlike the real metal; the moments lower that metal by about 8 meV per Sr atom), fcc Pd (ferromagnetic in r²SCAN, unlike the real metal; the moments lower that metal by about 10 meV per Pd atom) and fcc Pt.", "Our list of phases has no other structure of this formula, so none was compared."], "values": {"formation_energy_eV_per_atom": -0.581, "energy_above_hull_meV_per_atom": 0, "cohesive_energy_eV_per_atom": 4.24, "band_gap_eV": 0.0, "states_at_fermi_level_per_eV_per_atom": 0.73, "unenhanced_sommerfeld_coefficient_mJ_per_K2_per_mol_of_atoms": 1.71, "density_g_per_cm3": 9.39, "volume_Å3_per_atom": 19.3, "magnetic_order": "none", "formation_energy_with_spin_orbit_eV_per_atom": -0.572, "band_gap_with_spin_orbit_eV": 0.0, "states_at_fermi_level_with_spin_orbit_per_eV_per_atom": 0.72, "dimensions_of_bonding": 3, "is_polar": false, "nearest_neighbours_Å": {"Pd–Pd": 2.71, "Pd–Pt": 2.74, "Sr–Pd": 3.13}, "neighbours": {"Sr1": "18 Pd (6 at 3.16 and 12 at 3.53 Å) and 2 Sr at 3.77 Å", "Sr2": "9 Pd (6 at 3.13 and 3 at 3.34 Å), 3 Pt at 3.23 Å and 4 Sr (3 at 3.46 and 1 at 3.77 Å)", "Pd1": "9 Pd (3 at 2.71, 3 at 2.77 and 3 at 3.16 Å) and 3 Sr at 3.16 Å", "Pd2": "6 Pd at 2.71 to 2.77 Å, 1 Pt at 2.74 Å and 5 Sr (2 at 3.13, 1 at 3.34 and 2 at 3.53 Å) [icosahedron]", "Pt": "6 Pd at 2.74 Å and 6 Sr at 3.23 Å [icosahedron]"}, "lowest_mixture_of_other_formulas": [{"formula": "SrPd3", "space_group": "R-3m", "share_of_atoms": 0.857, "formation_energy_eV_per_atom": -0.54, "structure_is_from": "Alexandria"}, {"formula": "Sr3Pd2Pt7", "space_group": "R-3m", "share_of_atoms": 0.143, "formation_energy_eV_per_atom": -0.781, "structure_is_from": "OQMD"}], "energy_above_that_mixture_meV_per_atom": -7}, "structure": {"cell": {"a": 5.466, "c": 26.858}, "sites": [["Sr", "3a", 0, 0, 0], ["Sr", "6c", 0, 0, 0.1402], ["Pd", "6c", 0, 0, 0.3322], ["Pd", "18h", 0.1663, 0.8337, 0.2499], ["Pt", "3b", 0, 0, 0.5]], "relaxed_in": "r²SCAN", "before_relaxation": {"source": "a calculated one from the Open Quantum Materials Database", "space_group": "R-3m", "cell": {"a": 5.5, "c": 26.918}, "sites": [["Sr", "3a", 0, 0, 0], ["Sr", "6c", 0, 0, 0.1404], ["Pd", "6c", 0, 0, 0.3323], ["Pd", "18h", 0.1661, 0.8339, 0.2496], ["Pt", "3b", 0, 0, 0.5]]}}, "notes_on_the_results": {"notes": ["The relaxed crystal is itself among the listed phases, one from OQMD.", "No lower state came from starting with parallel or opposed spins."]}, "run_times": {"relaxation_and_ground_state": ["The learned potential PET-MAD, first guess at the structure, which DFT may not use (12 atoms): 10 s on 4 vCPUs (AMD EPYC).", "r²SCAN single point, 13 runs (12 atoms): from 14 s (196 k-points, light settings) to 32 s (196 k-points, spin-polarised, light settings) on 4 vCPUs (AMD EPYC), summing to 5.0 min.", "r²SCAN single point, 5 runs (spin-polarised, light settings): from 14 s to 38 s (both of those: 12 atoms, 196 k-points) on 16 vCPUs (AMD EPYC), summing to 1.8 min.", "r²SCAN relaxation, 2 runs (12 atoms, 4 steps): 8 s (196 k-points) and 16 s (500 k-points) on 16 vCPUs (AMD EPYC).", "r²SCAN single point with band energies (12 atoms, 196 k-points, bands at 98 k-points): 12 s on 16 vCPUs (AMD EPYC).", "r²SCAN single point with density of states (12 atoms, 108 k-points, 864-point k-mesh for the density of states): 12 s on 16 vCPUs (AMD EPYC).", "r²SCAN+SOC single point with density of states (12 atoms, 108 k-points, 864-point k-mesh for the density of states): 31 s on 16 vCPUs (AMD EPYC).", "Together these used 71 vCPU-minutes."]}}